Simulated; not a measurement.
{"formula": "Y2Fe", "space_group": "C2/m", "property": "electric field gradients and quadrupole couplings", "method": {"name": "r²SCAN", "program": "dft", "known_error": "In our tests on 74 crystals, none a known magnet or with a U, 83 quadrupole couplings lay typically 10% from the measured ones, but small ones can be far off, and in four salts with nearly degenerate d orbitals Fe's Mössbauer splittings were mostly 1.6 to 3 times too large."}, "notes": ["The gradients are for atoms at rest. Vzz is the tensor's principal value of largest size. A site's number counts its element's sites in the structure's order.", "The gradients are those of the magnetic state, whose order, uneven filling of the orbitals or slight distortion can give a site a gradient or an asymmetry that the structure's symmetry forbids. Where it makes a site's atoms differ, the largest is given.", "The remaining notes are on the crystal's structure and ground state.", "r²SCAN puts the magnetic metals Cr, Fe and Co too low in energy beside many of their compounds, so one that has been made can seem unstable, most of all where that element is among its competing phases.", "r²SCAN can give a metal moments that are too large, or that the real one lacks, and can choose the wrong order."], "caution": "Some of these results are doubtful; see the notes after them.", "values": {"sites": {"Y1": {"Vzz_1e21_V_per_m2": 2.81, "asymmetry": 0.91}, "Y2": {"Vzz_1e21_V_per_m2": 1.85, "asymmetry": 0.2}, "Fe": {"Vzz_1e21_V_per_m2": 2.13, "asymmetry": 0.86, "Vzz_axis": "along b"}}}, "structure": {"cell": {"a": 12.326, "b": 3.807, "c": 8.263, "beta": 126.61}, "sites": [["Y", "4i", 0.0809, 0, 0.3683], ["Y", "4i", 0.3246, 0, 0.9126], ["Fe", "4i", 0.3943, 0, 0.3406]], "relaxed_in": "r²SCAN", "starting_structure": "a calculated one from the Alexandria database"}, "ground_state": {"method": "r²SCAN", "program": "dft", "energy_above_hull_meV_per_atom": 98, "magnetic_order": "antiferromagnetic"}, "notes_on_the_results": {"notes": ["By Löwdin's projections, Fe's d orbitals hold 6.80 electrons, and dxy + dx²−y² − (dxz + dyz)/2 − dz² is −0.03, with z along the axis of Vzz. These counts move charge from anions to cations, so they compare only between sites with like neighbours, and to about 0.03 electron. A positive imbalance makes Vzz more positive, but uneven p orbitals, which aren't counted, often outweigh it.", "At Y1 and Y2, a coarser mesh of k-points may change the gradient by up to a quarter, or by 0.04 × 10²¹ V/m² where it is small.", "Where the asymmetry is near 1, Vzz's sign and axis say little."]}, "run_times": {"this_property": ["r²SCAN single point with electric field gradients, 2 runs (12 atoms, spin-polarised): 38 s (324 k-points) and 76 s (640 k-points) on 16 vCPUs (AMD EPYC).", "r²SCAN single point (12 atoms, 324 k-points, spin-polarised): 48 s on 16 vCPUs (AMD EPYC).", "Together these used 43 vCPU-minutes."]}}